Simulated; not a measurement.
{"formula": "Ag3PS4", "space_group": "Pmn2_1", "property": "piezoelectric response", "method": {"name": "r²SCAN, from the Berry phases and stresses of strained cells, the Born charges and the vibrations at Γ, at 0 K", "program": "dft", "known_error": "In our tests of r²SCAN on three crystals like wurtzite, d₃₃ was 2 to 20% from the measured one, and a soft crystal's coefficients, or those whose electrons' and atoms' parts largely cancel, can be much further off."}, "notes": ["The coefficients are the independent ones of one domain, in Voigt's notation, with x along a and y in the plane of a and b. e is for a held strain, and d for a free crystal.", "The remaining notes are on the crystal's structure and ground state.", "r²SCAN puts Cu's and Ag's filled d levels too high, so such a compound's gap is typically 0.6 to 1.1 eV too narrow, and can close."], "caution": "Some of these results are doubtful; see the notes after them.", "values": {"largest_longitudinal_e_C_per_m2": 0.79, "largest_longitudinal_d_pC_per_N": null, "largest_shear_d_pC_per_N": null, "size_of_hydrostatic_d_pC_per_N": null, "largest_longitudinal_g_mV_m_per_N": null, "largest_thickness_coupling_k2_percent": null, "largest_shear_thickness_coupling_k2_percent": null, "largest_clamped_film_e31f_C_per_m2": 1.18, "largest_harvesting_figure_GPa": null, "e_C_per_m2": {"e15": 0.16, "e24": 0.22, "e31": 0.11, "e32": 0.31, "e33": -0.79}, "d_pC_per_N": null, "elastic_constants_GPa": {"C11": 65.2, "C12": 46.5, "C13": 25.1, "C22": 80.4, "C23": 49.0, "C33": 44.3, "C44": 11.2, "C55": 13.0, "C66": 12.2}}, "structure": {"cell": {"a": 7.638, "b": 6.907, "c": 6.51}, "sites": [["Ag", "2a", 0, 0.1479, 0], ["Ag", "4b", 0.2234, 0.2996, 0.4452], ["P", "2a", 0, 0.8054, 0.4688], ["S", "2a", 0, 0.0763, 0.6011], ["S", "2a", 0, 0.8084, 0.1543], ["S", "4b", 0.2202, 0.6568, 0.567]], "relaxed_in": "r²SCAN", "starting_structure": "a measured one from the Crystallography Open Database"}, "ground_state": {"method": "r²SCAN", "program": "dft", "energy_above_hull_meV_per_atom": 0, "magnetic_order": "none"}, "notes_on_the_results": {"notes": ["Strain coefficients, for a free crystal, as calculated but too unsure to count: d₁₅ = 12.6, d₂₄ = 19.7, d₃₁ = −7.6, d₃₂ = 50.3 and d₃₃ = −69.0 pC/N.", "The longitudinal e is largest in size along c, at −0.79 C/m². Of that, +0.50 comes from the electrons with the atoms held, and −1.29 from the atoms' shifts.", "The coupling k² of a plate's longitudinal thickness vibration is too unsure to count as a result, since a strain or a vibration is so soft that a small error in its stiffness would change it by more than a quarter. A shear thickness vibration's k² is too unsure to count as a result, since a small error in the forces would change it by more than a quarter.", "In a film that its substrate holds in the plane, the transverse coefficient e₃₁,f, which is the charge on its faces for a stretch in the plane, is up to 1.18 C/m² in size, with the film's normal along c. Its square over the permittivity is too unsure to count as a result, since a small error in the forces would change that by more than a quarter.", "The strain coefficients d are too unsure to count one by one, since together they would change by more than a quarter with C₁₁, C₂₂, … C₆₆ each 1 GPa stiffer and the vibrations stiffer by their likely error. Most of that change comes from the vibrations, the lowest of which is at 24 cm⁻¹. So stiffened, the largest longitudinal d would be 30.8 pC/N, a plate's largest voltage coefficient g would be 271 mV m/N and the largest shear coefficient would be 44.2 pC/N. The hydrostatic coefficient is too unsure to count as a result, since a small error in the forces would change it by more than a quarter. The least principal strain coefficient for a field along the polar axis is too unsure to count as a result, since a small error in the forces would change it by more than a quarter.", "Those oversensitive figures came out as follows: the longitudinal k² 13.8%, the shear k² 35.3%, e₃₁,f²/ε 13.8 GPa, the largest longitudinal d 69.0 pC/N, a plate's largest g 443.4 mV m/N, the largest shear coefficient 95.8 pC/N, the hydrostatic coefficient 26.3 pC/N and the least principal strain coefficient −50.3 pC/N."]}, "run_times": {"this_property": ["r²SCAN DFPT Γ-point phonons, permittivity and Born charges with their ground state (16 atoms, 48 k-points, 8×8×8 k-mesh for the field's response in a reduced basis): 16 min on 16 vCPUs (Intel Xeon).", "r²SCAN single point with Berry-phase polarisation (16 atoms, 5×5×5 k-mesh): 87 s on 4 vCPUs (Intel Xeon).", "r²SCAN single point with Berry-phase polarisation, 6 runs (16 atoms, 5×5×5 k-mesh): 27 to 58 s each on 16 vCPUs, summing to 4.1 min.", "Together these used 5.5 vCPU-hours."]}}